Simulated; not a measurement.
{"formula": "Tl3VSe4", "space_group": "I-43m", "property": "surface energy and band edges", "of": {"face": "(3 2 1)", "terminations": ["half a plane of Tl, with Se at 1.69 Å, 2 Tl at 2.07 Å, Se at 2.40 Å, VSe (out of TlVSe2) at 3.10 Å and Se at 3.76 Å beneath it as cut", "TlSe (out of TlVSe2), with TlVSe2 at 2.08 Å, Se at 2.79 Å, half a plane of Tl at 3.12 Å and Se at 3.50 Å beneath it as cut"]}, "method": {"name": "r²SCAN+rVV10 on a slab", "program": "dft"}, "notes": ["The cut isn't flat, but goes round some atoms.", "The cut breaks 10.7 Tl–Se (3.16 Å) bonds per nm², for the two new faces together.", "The slab's two sides differ, so its energy and stress are their means, and any pair of numbers is in the order of the terminations.", "The slab is bare and stoichiometric. A learned potential (PET-OMat) chose its cut.", "The values leave out spin–orbit coupling.", "The remaining notes are on the crystal's structure and ground state.", "The gap in r²SCAN+rVV10 is typically 20 to 30% too narrow, by our tests."], "caution": "Some of these results are doubtful; see the notes after them.", "structure": {"cell": {"a": 7.729}, "sites": [["Tl", "6b", 0, 0.5, 0.5], ["V", "2a", 0, 0, 0], ["Se", "8c", 0.1703, 0.1703, 0.1703]], "relaxed_in": "r²SCAN+rVV10", "starting_structure": "a calculated one from the Materials Project", "slab": {"atoms": 64, "thickness_A": 16.5, "surface_cell": {"a": 6.69, "b": 16.84, "gamma": 97.6}}}, "values": {"mean_surface_energy_J_per_m2": null, "ionisation_energy_eV": null, "electron_affinity_eV": null}, "ground_state": {"method": "r²SCAN+rVV10", "program": "dft", "energy_above_hull_meV_per_atom": 0, "magnetic_order": "none"}, "notes_on_the_results": {"notes": ["As cut, the slab has an electric field inside, from a polar cut or from charge that passes between its sides, and it wasn't relaxed. Another termination of this face needn't have one. Such a field tilts a slab's levels, and makes its energy depend on its thickness. So its figures are unreliable, and none is given as a value."], "on_the_method": {"known_error": "None applies, since it gives no value."}}, "run_times": {"this_property": ["The learned potential PET-OMat, first guess at the structure, which DFT may not use (8 atoms): 7 s on 4 vCPUs (Intel Xeon).", "The learned potential PET-OMat, screening and relaxations of candidate slabs, 4 runs (at most 128 atoms): from 50 s to 3.5 min (both of those: 1 face) on 16 vCPUs (AMD EPYC), summing to 9.1 min.", "r²SCAN+rVV10 relaxation in a fixed cell, 2 runs (24 atoms, 9 k-points, cell with vacuum, 5 steps): 10 to 35 s each on 16 vCPUs.", "r²SCAN+rVV10 single point, 4 runs: from 7 s (8 atoms, 45 k-points) to 88 s (24 atoms, 9 k-points, cell with vacuum) on 4 vCPUs, summing to 2.1 min.", "r²SCAN+rVV10 relaxation in a fixed cell, 2 runs (9 k-points, cell with vacuum): 25 s (32 atoms, 5 steps) and 25 s (40 atoms, 4 steps) on 16 vCPUs (AMD EPYC).", "r²SCAN+rVV10 single point, 10 runs (cell with vacuum): from 16 s (40 atoms, 9 k-points) to 5.0 min (64 atoms, 36 k-points) on 16 vCPUs (AMD EPYC), summing to 23 min.", "r²SCAN+rVV10 single point, 6 runs: from 16 s (8 atoms, 60 k-points) to 3.2 min (8 atoms, 1,152 k-points) on 4 vCPUs, summing to 6.9 min.", "r²SCAN+rVV10 single point with band energies, 2 runs (9 k-points, cell with vacuum): 31 s (40 atoms, bands at 10 k-points) and 44 s (32 atoms, bands at 20 k-points) on 16 vCPUs (AMD EPYC).", "r²SCAN+rVV10 single point with band energies, 2 runs (8 atoms, bands at 1 k-point): 6 s (3×3×3 k-mesh) and 7 s (4×4×4 k-mesh) on 4 vCPUs (AMD EPYC).", "HSE06 single point (8 atoms, 4×4×4 k-mesh): 18 s on 16 vCPUs (Intel Xeon).", "HSE06 single point, 2 runs (24 atoms, 4 k-points, cell with vacuum): 27 to 30 s each on 16 vCPUs (AMD EPYC).", "Together these used 10 vCPU-hours.", "These runs were for 6 cuts of its faces together."]}}